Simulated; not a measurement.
{"formula": "Cs2ReF6", "space_group": "Fm-3m", "property": "effective masses", "method": {"name": "r²SCAN without spin–orbit coupling or phonons, as the bare bands' conductivity masses, averaged over each edge's carriers at 300 K", "program": "The DFT code and BoltzTraP2 26.3.1"}, "notes": ["The distance to the next band is the least at one k-point, among the states within 0.1 eV of the edge.", "The masses are averaged over magnetic domains.", "Spin–orbit coupling on its heavy atoms can change the masses markedly.", "The moments are held in their order, which a real crystal may have lost at 300 K. Another order, even of nearly the same energy, can halve or double a heavy mass.", "Values are capped at 50 mₑ. A heavier mass is only rough, and the interpolation's noise can make it far too light.", "The remaining notes are on the crystal's structure and ground state.", "With spin–orbit coupling a gap in r²SCAN is usually too narrow, so it needn't be nearer the real one than the gap without.", "The magnetic orders were compared without spin–orbit coupling, which is strong on Re, and can change which is lowest.", "r²SCAN can choose the wrong magnetic order, or give one to a crystal that really has none."], "caution": "Some of these results are doubtful; see the notes after them.", "values": {"electron_mass_mₑ": "over 50", "electron_density_of_states_mass_mₑ": 22, "effective_density_of_conduction_states_at_300_K_per_cm3": 2.5e+21, "distance_to_the_next_conduction_band_of_its_spin_eV": 0.0, "hole_mass_mₑ": "over 50", "hole_density_of_states_mass_mₑ": 25, "effective_density_of_valence_states_at_300_K_per_cm3": 3.2e+21, "distance_to_the_next_valence_band_of_its_spin_eV": 0.0}, "structure": {"cell": {"a": 9.093}, "sites": [["Cs", "8c", 0.25, 0.25, 0.25], ["Re", "4a", 0, 0, 0], ["F", "24e", 0.2157, 0, 0]], "relaxed_in": "r²SCAN", "starting_structure": "a calculated one from the Alexandria database"}, "ground_state": {"method": "r²SCAN", "program": "dft", "energy_above_hull_meV_per_atom": 14, "magnetic_order": "antiferromagnetic", "kind_of_order_is_decided_in_this_method": false}, "notes_on_the_results": {"notes": ["Electrons: 53 mₑ in all directions. Their density-of-states mass, with all bands and valleys, is 21.6 mₑ. At the edge's own wavevector, the next band of its spin lies 0.06 eV higher. Among the states within 0.1 eV of the edge, that vertical distance falls to zero.", "Holes: 62 mₑ in all directions. Their density-of-states mass, with all bands and valleys, is 25.2 mₑ. At the edge's own wavevector, the next band of its spin lies 0.06 eV lower. Among the states within 0.1 eV of the edge, that vertical distance falls to zero.", "The magnetic cell is twice as large as the crystal's primitive cell. That folds the bands, so the next band can be the same one, brought from another wavevector.", "The interpolation failed our checks on a uniform k-mesh of 150 points, so these masses are from one of 1,134, with any finer points near the band edges.", "The remaining notes are on the crystal's structure and ground state.", "The crystal lies 14 meV per atom above another structure of this formula, one from the Materials Project in space group P-3m1.", "The magnetic order is undecided, since the lowest states are too close to rank with confidence.", "Without a U, the gap in r²SCAN of a compound with moments on an open d shell can be several times too narrow."], "on_the_method": {"known_error": "We have no test on magnets or on bands as narrow as its electrons' and holes', whose masses depend strongly on the functional, and whose real carriers often hop as small polarons."}}, "run_times": {"this_property": ["r²SCAN single point with band energies, 15 runs (18 atoms, 108 k-points, spin-polarised): from 7 s (bands at 2 k-points) to 93 s (bands at 320 k-points) on 16 vCPUs, summing to 11 min.", "BoltzTraP2, band interpolation and Boltzmann transport, 3 runs (18 atoms, 12 bands): from 5 s (24 irreducible k-points) to 11 s (485 irreducible k-points) on 4 vCPUs (AMD EPYC), summing to 21 s.", "Together these used 3.0 vCPU-hours."]}}